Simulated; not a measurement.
{"formula": "LaIr2Si2", "space_group": "I4/mmm", "property": "orbital make-up of the electronic states", "method": {"name": "r²SCAN, with Löwdin's projections of the states", "program": "our DFT code", "known_error": "In our tests on 61 crystals, our DFT code and VASP agreed within 0.05 eV on a centre and 1 point on a share nine times in ten, but another choice of orbitals often changes a share by 10 to 60% of itself, and typically moves a centre by 0.1 eV, or by 0.3 for an early metal's d and 0.7 for a metal's p."}, "notes": ["Our DFT code projects the states on free atoms' orbitals, made orthogonal by Löwdin's method, and our own script averages over energy, so counts and shares are approximate.", "A shell's centre is the mean energy of the middle 80% of its filled states, over all its element's atoms, and its marks are the means around their 10% and 90% points. Its count includes its share of the bonds, so a formally empty shell has one too.", "Energies are from the Fermi level, and states are counted down to −12 eV, or −17 for La 5d and Si 3p. A shell may have gaps between its marks, so its centre is a mean and needn't be a level. Weight in a distant band can pull a mark far out, and the centre too.", "Densities of states are of both spins, and are converged to about 5%, except beside narrow peaks and in dips. Those at the Fermi level are averaged over about 0.1 eV, so beside a steep edge they take in its tail.", "The rest of the states lies in shells that aren't named, such as most elements' outer s, or in no orbital, as between the atoms. Most metals' empty p shells aren't projected on, so their neighbours' counts and shares take in part of that weight.", "The d shell of La is wide enough to take in part of the neighbours' states, so its weight in the filled states and at the Fermi level can be too high.", "The f shell of La is empty in the free atom, so its count is mixed in from other states, and its weight in the filled states and at the Fermi level depends much on the projection.", "These states are calculated without spin–orbit coupling, which would split Ir 5d."], "values": {"filled_shells": {"La 5d": {"electrons_per_atom": 2.3, "centre_eV": -3.21, "lower_mark_eV": -8.5, "upper_mark_eV": -0.4}, "La 4f": {"electrons_per_atom": 0.2, "centre_eV": -2.39, "lower_mark_eV": -6.0, "upper_mark_eV": -0.3}, "Ir 5d": {"electrons_per_atom": 8.0, "centre_eV": -3.77, "lower_mark_eV": -6.4, "upper_mark_eV": -1.8}, "Si 3p": {"electrons_per_atom": 2.7, "centre_eV": -4.36, "lower_mark_eV": -7.3, "upper_mark_eV": -1.3}}, "states_at_the_fermi_level_per_eV_per_atom": 0.31, "mean_states_per_eV_per_atom_in_ranges_from_the_fermi_level": {"−1.5 to 0 eV": 0.39, "−0.3 to 0 eV": 0.3, "0 to 0.3 eV": 0.35, "0 to 1.5 eV": 0.53}, "shares_at_the_fermi_level_percent": {"La 5d": 31, "Ir 5d": 28, "Si 3p": 20, "La 4f": 5, "the rest": 15}, "states_at_the_fermi_level_per_eV_per_atom_of_its_element": {"La 5d": 0.47, "La 4f": 0.083, "Ir 5d": 0.22, "Si 3p": 0.16}}, "structure": {"cell": {"a": 4.124, "c": 10.385}, "sites": [["La", "2a", 0, 0, 0], ["Ir", "4d", 0, 0.5, 0.25], ["Si", "4e", 0, 0, 0.3703]], "relaxed_in": "r²SCAN", "starting_structure": "a measured one from the Crystallography Open Database"}, "ground_state": {"method": "r²SCAN", "program": "our DFT code", "energy_above_hull_meV_per_atom": 0, "magnetic_order": "none"}, "notes_on_the_results": {"notes": ["Within 1.5 eV of the Fermi level the density of states, per eV and atom and averaged over about 0.1 eV, is highest (1.13) at +1.05 eV. It stays above half of that from +0.88 to +1.28 eV. Within 1.5 eV of the Fermi level it is lowest (0.29) at the upper end of that range."]}, "run_times": {"this_property": ["Our DFT code, r²SCAN single point with density of states (5 atoms, 9×9×9 k-mesh, 17×17×17 k-mesh for the density of states): 33 s on 4 vCPUs (Intel Xeon)."]}}